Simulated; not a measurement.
{"series": "Capture at the levels of N_C–v_C in 4H-SiC", "what_changes": "the charge", "about": "These values are gathered from the members' own records, and the series may have further members that aren't given here. A pair of members is compared in the methods that have both. The methods disagree on it if two put it in opposite orders, each by more than any stated margin, and it's otherwise too close to tell if one is within that margin. Signs are counted likewise. A percentage is null where the mean size is within the margin. Agreement between methods doesn't show that they're right.", "quantities": [{"quantity": "the level above the valence band, in eV", "methods_and_checks": ["DFT, in supercells of 120 to 224 sites, with the screened hybrid HSE06, r²SCAN with 1/ε∞ of exact exchange (DD-r²SCAN), the middle-range hybrid HISS and plain r²SCAN. Each has its own band edges and its own curves, along the line between the two charges' minima. A small v is a vacancy. HSE06's levels passed their lab check, missing 55 measured ones, mostly in Si, Ge and GaN, by 0.13 eV on average (10% of the gap), while HISS's and r²SCAN's failed it. HSE06's differences within a host missed by 0.14 eV, nearly their own mean size, its only three in oxides were about 0.4 eV too shallow, and no gate oxide or silicon nitride was checked."], "members": [{"member": "(+3/+2)", "note": "It lies on the hexagonal site of C and the quasi-cubic site of C. Its own record has further notes.", "HSE06": 1.17, "DD-r²SCAN": 1.24, "HISS": 1.52, "r²SCAN": 0.71}, {"member": "(+2/+1)", "note": "It lies on the hexagonal site of C and the quasi-cubic site of C. Its own record has further notes.", "HSE06": 1.27, "DD-r²SCAN": 1.51, "r²SCAN": 0.98}, {"member": "(0/-1)", "note": "It lies on the hexagonal site of C and the quasi-cubic site of C.", "HSE06": 2.1, "DD-r²SCAN": 2.26, "HISS": 2.43, "r²SCAN": 1.73}]}, {"quantity": "the mean of the two charges' relaxation energies, in eV", "methods_and_checks": ["DFT, in supercells of 120 to 224 sites, with the screened hybrid HSE06, r²SCAN with 1/ε∞ of exact exchange (DD-r²SCAN), the middle-range hybrid HISS and plain r²SCAN. Each has its own band edges and its own curves, along the line between the two charges' minima. A small v is a vacancy. These missed their lab check: 20 in HSE06, mostly in GaN, were too large by 0.17 eV on average (53% of their mean), as an offset and not a factor, though changes within a host were good to 28%."], "members": [{"member": "(+3/+2)", "note": "It lies on the hexagonal site of C and the quasi-cubic site of C. Its own record has further notes.", "HSE06": 0.6, "DD-r²SCAN": 0.6, "HISS": 0.65, "r²SCAN": 0.55}, {"member": "(+2/+1)", "note": "It lies on the hexagonal site of C and the quasi-cubic site of C. Its own record has further notes.", "HSE06": 0.75, "DD-r²SCAN": 0.78, "HISS": 0.89, "r²SCAN": 0.68}, {"member": "(0/-1)", "note": "It lies on the hexagonal site of C and the quasi-cubic site of C.", "HSE06": 0.49, "DD-r²SCAN": 0.52, "HISS": 0.57, "r²SCAN": 0.47}], "agreement": {"margin": 0.03, "all methods": {"on_each_member's_sign": {"disagree": 0}, "on_each_pair's_order": {"disagree": 0}}, "DD-r²SCAN against HSE06": {"on_each_member's_sign": {"disagree": 0}, "on_each_pair's_order": {"disagree": 0}, "mean_difference": 0.02, "mean_absolute_difference_as_percent_of_the_mean_size": 3.3, "mean_absolute_difference_in_changes_between_members_as_percent_of_their_mean_size": 11.5}, "HISS against HSE06": {"on_each_member's_sign": {"disagree": 0}, "on_each_pair's_order": {"disagree": 0}, "mean_difference": 0.09, "mean_absolute_difference_as_percent_of_the_mean_size": 14.7, "mean_absolute_difference_in_changes_between_members_as_percent_of_their_mean_size": 34.6}, "r²SCAN against HSE06": {"on_each_member's_sign": {"disagree": 0}, "on_each_pair's_order": {"disagree": 0}, "mean_difference": -0.0467, "mean_absolute_difference_as_percent_of_the_mean_size": 7.6, "mean_absolute_difference_in_changes_between_members_as_percent_of_their_mean_size": 19.2}}}, {"quantity": "the classical barrier to capturing an electron, in eV, where the level is in the gap and the curves give one under 2.5", "methods_and_checks": ["DFT, in supercells of 120 to 224 sites, with the screened hybrid HSE06, r²SCAN with 1/ε∞ of exact exchange (DD-r²SCAN), the middle-range hybrid HISS and plain r²SCAN. Each has its own band edges and its own curves, along the line between the two charges' minima. A small v is a vacancy. These missed their lab check: half of 16 in HSE06 were 0.12 to 2.3 eV where the measured activation energy is under 0.09, so a high one doesn't show that the real capture is slow."], "members": [{"member": "(+3/+2)", "note": "It lies on the hexagonal site of C and the quasi-cubic site of C. Its own record has further notes. HSE06's, DD-r²SCAN's, HISS's and r²SCAN's rest on an extended curve."}, {"member": "(+2/+1)", "note": "It lies on the hexagonal site of C and the quasi-cubic site of C. Its own record has further notes. HSE06's is not found, as the level stops moving."}, {"member": "(0/-1)", "note": "It lies on the hexagonal site of C and the quasi-cubic site of C.", "r²SCAN": 0.07}]}, {"quantity": "the classical barrier to capturing a hole, in eV, where the level is in the gap and the curves give one under 2.5", "methods_and_checks": ["DFT, in supercells of 120 to 224 sites, with the screened hybrid HSE06, r²SCAN with 1/ε∞ of exact exchange (DD-r²SCAN), the middle-range hybrid HISS and plain r²SCAN. Each has its own band edges and its own curves, along the line between the two charges' minima. A small v is a vacancy. These missed their lab check: half of 16 in HSE06 were 0.12 to 2.3 eV where the measured activation energy is under 0.09, so a high one doesn't show that the real capture is slow."], "members": [{"member": "(+3/+2)", "note": "It lies on the hexagonal site of C and the quasi-cubic site of C. Its own record has further notes.", "r²SCAN": 0.01}, {"member": "(+2/+1)", "note": "It lies on the hexagonal site of C and the quasi-cubic site of C. Its own record has further notes.", "r²SCAN": 0.04}, {"member": "(0/-1)", "note": "It lies on the hexagonal site of C and the quasi-cubic site of C. HSE06's is not found, as too few points count. r²SCAN's rests on an extended curve."}]}]}